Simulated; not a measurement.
{"formula": "RhPd2In4", "space_group": "I4/mmm", "property": "electric field gradients and quadrupole couplings", "method": {"name": "r²SCAN", "program": "our DFT code", "known_error": "In our tests on 74 crystals, 83 quadrupole couplings of various elements lay typically 10% from the measured ones, and within 25% four times in five, though small ones can be far off."}, "notes": ["The gradients are for atoms at rest. Vzz is the tensor's principal value of largest size. A coupling is the size of eQVzz/h, for the isotope's tabulated quadrupole moment Q (Stone, IAEA, INDC(NDS)-0833, 2021).", "Spin–orbit coupling is left out, which can move the gradients at and beside In. In our tests it moved some heavy elements' by next to nothing, and Bi's in Bi₂Se₃ by over half.", "The gradient at Pd is what is left of large parts that cancel. In our repeats of gradients over 0.3 × 10²¹ V/m² that passed our other checks, our DFT code's and VASP's sizes differed by over a quarter at 3 of 36 sites of Pd and 12 of 55 of Pt."], "caution": "Some of these results are doubtful; see the notes after them.", "structure": {"cell": {"a": 6.383, "c": 6.554}, "sites": [["Rh", "2a", 0, 0, 0], ["Pd", "4c", 0, 0.5, 0], ["In", "8f", 0.25, 0.25, 0.25]], "relaxed_in": "r²SCAN", "starting_structure": "a calculated one from the Alexandria database"}, "values": {"sites": {"Rh": {"Vzz_1e21_V_per_m2": 1.65, "asymmetry": 0.0}, "Pd": {"Vzz_1e21_V_per_m2": -2.64, "asymmetry": 0.66, "isotope": "105Pd", "quadrupole_coupling_size_MHz": 42.2, "highest_NQR_line_MHz": 11.8}, "In": {"Vzz_1e21_V_per_m2": 14.1, "asymmetry": 0.44, "Vzz_axis": "at 68° to its shortest bond (to Pd)", "isotope": "115In", "quadrupole_coupling_size_MHz": 263, "highest_NQR_line_MHz": 43.1}}}, "ground_state": {"method": "r²SCAN", "program": "our DFT code", "energy_above_hull_meV_per_atom": 69, "magnetic_order": "none"}, "notes_on_the_results": {"notes": ["By Löwdin's projections, In's p orbital along the axis of Vzz holds 0.59 electrons, and the two across it 0.74 each on average. These counts move charge from anions to cations, so they compare only between sites with like neighbours, and to about 0.03 electron. In our tests an imbalance of under 0.2 electron followed the gradient poorly.", "At Rh and Pd, a coarser mesh of k-points may change the gradient by up to a quarter, or by 0.04 × 10²¹ V/m² where it is small."]}, "run_times": {"this_property": ["Our DFT code, r²SCAN single point with electric field gradients (7 atoms, 2,916 k-points): 12 s on 16 vCPUs (AMD EPYC).", "Our DFT code, r²SCAN single point with electric field gradients (7 atoms, 1,372 k-points): 21 s on 4 vCPUs (AMD EPYC).", "Our DFT code, r²SCAN single point (7 atoms, 9×9×9 k-mesh): 19 s on 4 vCPUs (AMD EPYC).", "Together these used 5.9 vCPU-minutes."]}}